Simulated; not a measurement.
{"formula": "Sr3Sc2Ge3O12", "space_group": "Ia-3d", "property": "relaxed structure and formation energy", "method": {"name": "r²SCAN", "program": "dft", "known_error": "On oxides and halides in our tests, it missed measured formation enthalpies by 0.07 eV per atom and volumes by 1% on average. Its competing phases and elements may have used any of our builds. Put on one zero, their energies agreed within 0.13 meV per atom in nine of ten, but about one magnetic run in fifty ended in another state."}, "notes": ["A learned potential took the relaxation's first steps, and DFT finished it. No distortion of lower symmetry was looked for, except any that an order of spins or orbitals brings, so the crystal may be unstable against one.", "The hull is built from a list of measured and predicted phases of these elements, in the same method. Most of those were relaxed by a learned potential and then loosely by DFT, which in a few left the potential's cell as it was.", "In our tests the cohesive energies of 22 transition metals missed by 0.4 eV per atom on average, and a compound carries its elements' errors in proportion.", "Our list of phases has no other structure of this formula, so none was compared.", "The relaxed crystal is itself among the listed phases, one from the Materials Project.", "The gap in r²SCAN is typically 20 to 30% too narrow, by our tests."], "structure": {"cell": {"a": 12.809}, "sites": [["Sr", "24c", 0.125, 0, 0.25], ["Sc", "16a", 0, 0, 0], ["Ge", "24d", 0.375, 0, 0.25], ["O", "96h", 0.0385, 0.0483, 0.6534]], "relaxed_in": "r²SCAN", "before_relaxation": {"source": "a calculated one from the Materials Project", "space_group": "Ia-3d", "cell": {"a": 12.952}, "sites": [["Sr", "24c", 0.125, 0, 0.25], ["Sc", "16a", 0, 0, 0], ["Ge", "24d", 0.375, 0, 0.25], ["O", "96h", 0.0379, 0.047, 0.6531]]}}, "values": {"formation_energy_eV_per_atom": -2.899, "energy_above_hull_meV_per_atom": 0, "cohesive_energy_eV_per_atom": 5.86, "band_gap_eV": 4.04, "gap_is_direct": true, "least_direct_gap_eV": 4.04, "density_g_per_cm3": 4.82, "volume_Å3_per_atom": 13.14, "magnetic_order": "none", "dimensions_of_bonding": 3, "is_polar": false, "nearest_neighbours_Å": {"Ge–O": 1.77, "Sc–O": 2.12, "Sr–O": 2.51}, "neighbours": {"Sr": "8 O (4 at 2.51 and 4 at 2.66 Å)", "Sc": "6 O at 2.12 Å [ScO₆ octahedron]", "Ge": "4 O at 1.77 Å [GeO₄ tetrahedron, angles 103 to 113°]", "O": "1 Ge at 1.77 Å, 1 Sc at 2.12 Å (Ge–O–Sc 134°) and 2 Sr at 2.51 and 2.66 Å"}, "shortest_distances_of_other_pairs_Å": {"Sr–Ge": 3.2, "Sr–Sc": 3.58, "Sc–Ge": 3.58, "Sr–Sr": 3.92, "Ge–Ge": 3.92}, "lowest_mixture_of_other_formulas": [{"formula": "SrGeO3", "space_group": "P-1", "share_of_atoms": 0.75, "formation_energy_eV_per_atom": -2.521, "structure_is_from": "the Materials Project"}, {"formula": "Sc2O3", "space_group": "Ia-3", "share_of_atoms": 0.25, "formation_energy_eV_per_atom": -3.857, "structure_is_from": "the Materials Project"}], "energy_above_that_mixture_meV_per_atom": -44}, "notes_on_the_results": {"notes": ["Through its 8 O, Sr shares edges with 4 Sr, 4 Sc and 2 Ge, and corners with 4 Ge. Through its 6 O, Sc shares edges with 6 Sr, and corners with 6 Ge. Through its 4 O, Ge shares edges with 2 Sr, and corners with 4 Sr and 4 Sc.", "The formation energy is relative to fcc Sr (ferromagnetic in r²SCAN, unlike the real metal; the moments lower that metal by about 8 meV per Sr atom), hcp Sc (ferromagnetic in r²SCAN, unlike the real metal; the moments lower that metal by about 40 meV per Sc atom), diamond Ge and O₂ molecules.", "No moments survive from a start with parallel spins.", "The band gap is direct, at Γ."]}, "run_times": {"relaxation_and_ground_state": ["The learned potential PET-MAD, first guess at the structure, which DFT may not use (80 atoms): 11 s on 4 vCPUs (AMD EPYC).", "r²SCAN single point, 2 runs (80 atoms): 20 s (2×2×2 k-mesh, spin-polarised) and 3.0 min (32 k-points) on 4 vCPUs (AMD EPYC).", "r²SCAN relaxation (80 atoms, 2×2×2 k-mesh, 4 steps): 42 s on 4 vCPUs (Intel Xeon 6975P-C).", "r²SCAN single point with band energies, 2 runs (80 atoms, 2×2×2 k-mesh): 30 s (bands at 2 k-points) and 35 s (bands at 8 k-points) on 4 vCPUs (Intel Xeon).", "Together these used 21 vCPU-minutes."]}}